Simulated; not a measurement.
{"formula": "Zn4O(AsO4)2", "space_group": "P2_1/c", "property": "point defect", "of": {"defect": "Zn vacancy", "site": ["Zn", "4e", 0.295, 0.7428, 0.9578]}, "method": {"name": "HSE06 supercell at one k-point, with the atoms held where r²SCAN left them after a search in PBEsol, and corrected for its size", "program": "VASP 6.6.1, with our DFT code for the band gap and the permittivities, and pydefect 0.10.1 for the correction"}, "notes": ["VASP then ran HSE06 on six of the defect's structures and on the perfect cell, with the atoms held. Those are the states that were stable in r²SCAN or might become so, and the hybrid hasn't tested any other charge. The valence-band top is the perfect cell's highest level, moved by r²SCAN's step from its k-point to the true top, and the gap of 3.8 eV is HSE06's by our DFT code.", "Only the nearest neighbours are listed, so longer bonds may be left out.", "The remaining notes are on the crystal's structure and ground state.", "The gap of an oxide of Zn, Cd, In or tetravalent Sn in r²SCAN is often half the real one."], "caution": "Some of these results are doubtful; see the notes after them.", "values": {"host_band_gap_eV": 3.8, "stable_charges": [3, 2, 0, -1, -2], "transition_levels": [{"charges": "+3/+2", "above_valence_band_eV": 0.1, "below_conduction_band_eV": 3.7}, {"charges": "+2/0", "above_valence_band_eV": 0.73, "below_conduction_band_eV": 3.07}, {"charges": "0/-1", "above_valence_band_eV": 1.15, "below_conduction_band_eV": 2.65}, {"charges": "-1/-2", "above_valence_band_eV": 1.49, "below_conduction_band_eV": 2.31}]}, "structure": {"cell": {"a": 9.798, "b": 8.184, "c": 10.41, "beta": 120.9}, "sites": [["Zn", "4e", 0.0162, 0.1927, 0.0059], ["Zn", "4e", 0.295, 0.7428, 0.9578], ["Zn", "4e", 0.3457, 0.1816, 0.5226], ["Zn", "4e", 0.3986, 0.0207, 0.8453], ["As", "4e", 0.0013, 0.5166, 0.2146], ["As", "4e", 0.3431, 0.5048, 0.7348], ["O", "4e", 0.022, 0.0001, 0.1363], ["O", "4e", 0.055, 0.6572, 0.8867], ["O", "4e", 0.1053, 0.1709, 0.4043], ["O", "4e", 0.1931, 0.5725, 0.2838], ["O", "4e", 0.2604, 0.6631, 0.6154], ["O", "4e", 0.278, 0.1799, 0.1547], ["O", "4e", 0.3246, 0.5244, 0.8869], ["O", "4e", 0.4545, 0.0147, 0.6927], ["O", "4e", 0.4947, 0.1742, 0.0087]], "relaxed_in": "r²SCAN", "starting_structure": "a measured one from the Crystallography Open Database"}, "ground_state": {"method": "r²SCAN", "program": "our DFT code", "energy_above_hull_meV_per_atom": 0, "magnetic_order": "none"}, "notes_on_the_results": {"notes": ["Charges from +4 to −2 were calculated, in a supercell of 120 atoms whose images lie 10.4 Å apart. There, at one mean-value k-point, away from Γ, VASP relaxed 47 defect structures with PBEsol, and then, with r²SCAN, the best at each charge that the defect held. A relaxation stops, often at its first step in the second functional, once it is predicted to gain under 4 meV more in the first or 8 meV in the second, and that gain is counted. One that runs out of steps may have up to 50 meV left. The size correction (after Kumagai and Oba) uses a static permittivity of 8.8 to 14.5 by axis. Of three sites it is on the one that is lowest at a charge of −2, by 0.01 and 0.21 eV in PBEsol. Its other charges were started only there, and on another site its levels may differ. Of the four sites that Zn has, only three were calculated.", "As the Fermi level rises through the gap, the defect's charge goes from +3 to +2, then 0, then −1, then −2. (+3/+2) lies 0.10 eV above the valence-band top and 3.70 eV below the conduction-band bottom. (+2/0) lies 0.73 eV above the valence-band top and 3.07 eV below the conduction-band bottom. It takes more than one electron at once (negative U), and there the charge +1 lies 0.90 eV higher. (0/−1) lies 1.15 eV above the valence-band top and 2.65 eV below the conduction-band bottom. (−1/−2) lies 1.49 eV above the valence-band top and 2.31 eV below the conduction-band bottom.", "Counting from the valence-band top, the study from r²SCAN's energies, in the same gap, has (+3/+2) at 0.44 eV; (+2/0) at 0.66 eV; (0/−1) at 0.86 eV; (−1/−2) at 1.65 eV.", "At a charge of −2, its 5 nearest O (at first 1.99 to 2.19 Å away) move by 0.1 to 0.5 Å outwards. At a charge of −1, with one unpaired electron and 78% of the atoms' spin on one O, its 5 nearest O (at first 1.99 to 2.19 Å away) move by up to 0.5 Å outwards. At a charge of 0, its 5 nearest O (at first 1.99 to 2.19 Å away) move by up to 0.7 Å outwards and 0.5 Å inwards, and two O have formed a bond of 1.50 Å. At a charge of +2, one O atom nearby moves 2.7 Å, into the empty site, and then has 2 O at 1.46 Å. At a charge of +3, with one unpaired electron and 88% of the atoms' spin on two O, one O atom nearby moves 2.7 Å, into the empty site, and then has 2 O at 1.35 to 1.44 Å.", "At a charge of +3, HSE06 leaves a force of 2.4 eV/Å, net of any in the perfect cell, on an atom, so that state might gain up to some tenths of an eV by relaxing.", "At a charge of 0 or above, the vacancy's holes can bond the anions around it in many ways. So further starting structures brought those anions together, or moved one towards the empty site. The most promising new structures, if any, were also relaxed in r²SCAN, and count where it finds them clearly lower. A still lower one isn't ruled out. That near the valence-band top, and at so high a charge, (+3/+2) may not lie in the gap at all, given the error of the correction for the cell's size.", "In the study in r²SCAN, the last hole at a charge of +3 and +2 is bound hardly more deeply, if at all, than one that traps itself in the perfect crystal, which gains 0.85 eV with its self-interaction avoided. So it may belong or pass to the host, and those charges may not be stable. HSE06 often makes so wide a gap too narrow, by a few tenths of an eV or, in the widest, by over 2 eV, so levels may lie further from one edge or both than is given, and one just inside the true gap may be missed.", "Another form of this crystal is 1 meV per atom lower, so this one may be unstable to a distortion that this supercell can't hold."], "on_the_method": {"known_error": "This sort of defect wasn't checked systematically, but donors' levels deeper than 0.1 eV were 0.3 eV from measured ones on average, and anion vacancies' 0.5 eV."}}, "run_times": {"this_property": ["Our DFT code, r²SCAN single point (60 atoms, 16 k-points): 12 s on 16 vCPUs (AMD EPYC).", "Our DFT code, HSE06 single point with band energies (60 atoms, 20 k-points, bands at 1 k-point): 49 min on 32 vCPUs (AMD EPYC).", "Our DFT code, r²SCAN single point with band energies (60 atoms, 36 k-points, bands at 4 k-points): 19 s on 16 vCPUs (AMD EPYC).", "Our DFT code, r²SCAN DFPT Γ-point phonons, permittivity and Born charges with their ground state (60 atoms, 24 k-points, further k-points of its own for the field's response): 12 min on 16 vCPUs (AMD EPYC).", "pydefect, finite-size charge corrections, 44 runs: 2 to 5 s each on 4 vCPUs, summing to 2.2 min.", "Its runs, timed or not, include those on the perfect crystal, and the semilocal search for the defect's structures."]}}